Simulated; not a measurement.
{"formula": "Rb2BaCr2O8", "space_group": "R-3m", "property": "effective masses", "method": {"name": "r²SCAN without spin–orbit coupling or phonons, as the bare bands' conductivity masses, averaged over each edge's carriers at 300 K", "program": "The DFT code and BoltzTraP2 26.3.1"}, "notes": ["A carrier's mass is the harmonic mean over directions.", "The distance to the next band is the least at one k-point, among the states within 0.1 eV of the edge.", "Values are capped at 50 mₑ. A heavier mass is only rough, and the interpolation's noise can make it far too light.", "Coordinates of k are in the reciprocal axes of the conventional cell.", "The remaining notes are on the crystal's structure and ground state.", "In a chromate or an alkali metal's vanadate, the gap in r²SCAN can be too wide, as four were by 15 to 23% in our tests."], "caution": "Some of these results are doubtful; see the notes after them.", "structure": {"cell": {"a": 5.788, "c": 22.318}, "sites": [["Rb", "6c", 0, 0, 0.2007], ["Ba", "3a", 0, 0, 0], ["Cr", "6c", 0, 0, 0.4027], ["O", "6c", 0, 0, 0.3295], ["O", "18h", 0.1548, 0.8452, 0.5731]], "relaxed_in": "r²SCAN", "starting_structure": "a calculated one from the Materials Cloud three-dimensional crystals database, as copied in the data set Massive Atomic Diversity"}, "values": {"electron_mass_mₑ": 4.6, "electron_masses_by_direction_mₑ": {"in the ab plane": 4.7, "along c": 4.4}, "electron_density_of_states_mass_mₑ": 7.6, "effective_density_of_conduction_states_at_300_K_per_cm3": 5.3e+20, "conduction_bottom_at": "zone-boundary point k = (0.5, 0, 0.5)", "distance_to_the_next_conduction_band_eV": 0.11, "hole_mass_mₑ": 4.5, "hole_masses_by_direction_mₑ": {"in the ab plane": 3.1, "along c": "over 50"}, "hole_density_of_states_mass_mₑ": 5.8, "effective_density_of_valence_states_at_300_K_per_cm3": 3.5e+20, "valence_top_at": "Γ", "distance_to_the_next_valence_band_eV": 0.02}, "ground_state": {"method": "r²SCAN", "program": "dft", "energy_above_hull_meV_per_atom": 0, "magnetic_order": "none"}, "notes_on_the_results": {"notes": ["Holes, whose edge lies at Γ: 3.06 mₑ in the ab plane and 59 along c, with a harmonic mean of 4.48. Their density-of-states mass, with all bands and valleys, is 5.79 mₑ. At the edge's own wavevector, the next band lies 0.07 eV lower. Among the states within 0.1 eV of the edge, that vertical distance falls to about 0.02 eV."], "on_the_method": {"known_error": "We have no test on bands as narrow as its electrons' and holes', whose masses depend strongly on the functional, and whose real carriers often hop as small polarons."}}, "run_times": {"this_property": ["r²SCAN single point with band energies, 2 runs (13 atoms, 49 k-points): 7 s (bands at 14 k-points) and 10 s (bands at 32 k-points) on 4 vCPUs (AMD EPYC).", "r²SCAN single point with band energies, 3 runs (13 atoms, 49 k-points): from 10 s (bands at 320 k-points) to 22 s (bands at 206 k-points) on 16 vCPUs (AMD EPYC), summing to 46 s.", "BoltzTraP2, band interpolation and Boltzmann transport (13 atoms, 10 bands, 212 irreducible k-points): 6 s on 4 vCPUs (AMD EPYC).", "Together these used 14 vCPU-minutes."]}}